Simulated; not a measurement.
{"material": "amorphous SiO₂/largely crystalline HfO₂ with an oxide layer of 50% Ca and 50% Dy", "family": "dipole layers between amorphous silica and largely crystalline hafnia", "design": {"dopant": "Ca", "codopant": "Dy", "share": 50}, "added_cations_1e14_per_cm2": {"Ca": 3.63, "Dy": 3.63}, "method": "Learned potentials made this structure. NEP89 quenched the two films, and PET-MAD relaxed them, and then, with every mass set to 25 u, melted the middle of the stack at 5000 K, held it at 3200 K for 4.5 ps, cooled it to 1400 K in 9 ps and then to 100 K, and relaxed it. r²SCAN in our DFT code at 500 eV (PAW, Γ point, dipole correction) then relaxed it for up to 12 steps, towards 0.12 eV/Å. Atoms tagged 0 stayed where the potentials put them, and those tagged 2 moved as one body. The undoped stacks' and crystalline oxides' values were calculated beforehand in our DFT code, with the same PAW files. A threshold shift is the vacuum step of a blank, which is the same stack with a layer of HfO₂, less this stack's. The learned potential is poor for open 4f shells, so it melted Y in place of Dy, and only the DFT relaxation tells the two apart. There Dy is trivalent, with its 4f electrons held in the core, so their levels are left out of the gap.", "check_against_measurements": "This method missed its check: for six elements, differences between mean shifts were 0.32 V off, where 0.25 was allowed and predicting no change gives 0.44. That supports a large change's direction, and not its size. The other quantities are unchecked. No measured shift was compared for Ca. Measured with Dy alone, in other stacks: about −0.25 V from a 1 nm cap, of which an unknown share reached the interface (Van Elshocht et al., Journal of Vacuum Science and Technology B 27, 209, 2009).", "limits": "There is no silicon channel, gate metal or fixed charge, and the layer was put at the interface by hand. The potentials have no explicit long-range electrostatics. PET-MAD's energies favour large dipoles more than r²SCAN's do, so it probably exaggerates differences between layers. The slab's free faces can set its gap. The melt's height is fixed by an assumed volume for each oxide, which the added thickness mostly repeats.", "note": "This is one small glass. Its step scatters from glass to glass by 0.6 to 1.2 V, depending on the layer, so only the mean of many is a prediction. A state's shares are as our DFT code divides it among the atoms, and another division would give other shares.", "caution": "Some of these results are doubtful; see the notes after them.", "zero_of_the_shifts": "The blank only adds HfO₂ to HfO₂, which should shift nothing, yet its vacuum step lies 0.26 ± 0.05 V from that of the stack with no layer, for an unknown cause. So the zero of these shifts is unsure by about that much, and those from the blank were mostly more negative than the measured ones.", "threshold_shift_of_all_cells_V": {"mean": -0.68, "standard_error": 0.082, "cells": 128, "mean_from_the_stack_with_no_layer": -0.415}, "r2SCAN": {"vacuum_step_hafnia_less_silica_eV": -1.064, "slab_gap_eV": 4.21, "highest_filled_state_shares": {"Si": 0.01, "O": 0.95, "Hf": 0.02, "Ca": 0.02, "Dy": 0.0}, "lowest_empty_state_shares": {"Si": 0.0, "O": 0.39, "Hf": 0.6, "Ca": 0.0, "Dy": 0.0}, "threshold_shift_V": -0.409, "largest_force_left_eV_per_angstrom": 0.548, "dopants": {"Ca": {"effective_coordination_number": 4.73, "oxygen_bond_angstrom": 2.314, "share_of_its_oxygens_on_Si": 0.41, "share_of_its_oxygens_on_Hf": 0.59}, "Dy": {"effective_coordination_number": 5.01, "oxygen_bond_angstrom": 2.256, "share_of_its_oxygens_on_Si": 0.5, "share_of_its_oxygens_on_Hf": 0.7}}, "Si_O_Si_bridges": 42, "oxygens_on_one_Si": 13, "O_O_bonds": 0}, "structure_from_the_learned_potentials": {"cell_angstrom": [10.5, 10.5, 29.0], "elements": "Si Si O O O O O Si O O Si O O O Si O O O Si O O Si Si O O O O Si O O O O Si O Si O Si O Si O O O O O Si O Si Si Si O O Si Si O O O O O O Si O O O O O Si O Si Si O Si O O O O Hf O Hf Hf Hf O O O O O O Hf Hf Hf O O O Hf Hf Hf O O O O O Hf O O O O Hf Hf O O Hf O Hf O O O Hf Hf O O O Hf Hf O O Hf O Hf Hf O Hf O Hf O O O O O O O O O O O O Ca O Dy O Ca O O O O O O Dy O Ca Ca Dy O Dy", "tags": "000111010100000011001001000110110001111011011111100000000101101100010110222122122112112112122112112122221111222212121212121111222122111111112222111111111111111111", "positions_angstrom": [[7.484, 8.54, 6.304], [7.099, 0.85, 6.292], [1.597, 6.34, 5.962], [6.588, 9.231, 12.246], [5.42, 4.032, 12.248], [8.496, 0.331, 11.661], [4.735, 9.194, 8.97], [2.848, 7.014, 11.168], [6.748, 2.186, 5.426], [0.399, 0.743, 11.084], [2.865, 2.581, 6.429], [6.34, 3.605, 7.537], [8.898, 7.745, 6.351], [1.711, 3.65, 5.992], [1.023, 4.974, 6.603], [5.766, 0.5, 7.192], [4.332, 6.289, 11.177], [8.629, 5.308, 12.57], [5.43, 6.338, 6.068], [4.28, 2.982, 5.789], [6.191, 1.449, 12.037], [6.027, 9.98, 8.443], [9.657, 0.68, 8.123], [9.962, 3.105, 11.621], [5.428, 6.012, 7.683], [2.886, 7.628, 7.918], [1.308, 4.886, 8.205], [5.03, 4.792, 10.871], [1.806, 6.281, 10.24], [9.919, 5.189, 6.411], [6.654, 0.109, 9.809], [0.724, 5.285, 12.733], [6.574, 5.019, 8.319], [10.076, 2.051, 8.917], [5.82, 3.424, 5.996], [1.675, 2.922, 10.264], [6.834, 0.098, 11.436], [1.954, 5.116, 14.881], [1.375, 6.413, 13.917], [6.456, 7.503, 5.638], [3.695, 1.267, 10.294], [10.01, 5.205, 10.26], [7.07, 8.876, 7.852], [2.43, 7.149, 12.72], [5.745, 2.619, 13.092], [6.358, 4.964, 9.923], [9.97, 4.81, 11.838], [6.521, 7.304, 16.072], [9.712, 10.064, 10.837], [3.097, 2.569, 8.028], [2.08, 8.963, 5.832], [1.762, 10.338, 6.663], [2.645, 7.499, 6.314], [8.332, 1.097, 7.312], [2.472, 10.2, 8.107], [7.482, 9.965, 5.492], [10.321, 6.966, 8.362], [2.826, 8.555, 10.44], [4.007, 6.961, 5.624], [0.61, 5.866, 9.286], [6.775, 7.852, 17.682], [2.395, 1.121, 5.908], [9.479, 10.027, 9.24], [3.982, 3.957, 10.007], [0.201, 0.15, 6.992], [9.241, 6.435, 7.241], [7.943, 5.784, 7.932], [0.236, 2.282, 10.408], [3.154, 8.936, 8.84], [9.999, 8.686, 11.527], [3.175, 2.601, 9.642], [5.884, 4.93, 5.34], [5.549, 4.265, 21.644], [5.551, 7.766, 21.637], [8.077, 0.772, 21.838], [5.459, 7.974, 19.494], [8.074, 7.77, 21.835], [4.292, 0.765, 23.221], [0.613, 8.762, 15.731], [9.542, 4.268, 23.233], [2.822, 7.762, 21.828], [8.906, 4.152, 18.123], [4.008, 0.754, 17.905], [0.302, 0.778, 21.64], [1.493, 0.757, 18.063], [4.482, 2.127, 13.934], [4.294, 4.263, 23.226], [5.363, 0.748, 19.454], [2.82, 9.6, 18.19], [5.582, 2.517, 23.601], [2.329, 9.904, 16.093], [0.298, 4.266, 21.65], [9.543, 7.769, 23.222], [5.183, 4.129, 19.522], [0.251, 0.659, 19.562], [3.143, 2.511, 23.656], [9.566, 9.396, 19.7], [2.949, 2.474, 16.212], [0.334, 9.52, 23.584], [1.173, 3.764, 17.433], [1.711, 9.516, 22.117], [0.3, 7.764, 21.639], [2.826, 0.768, 21.83], [3.144, 9.513, 23.642], [6.368, 6.039, 19.823], [7.767, 5.716, 18.204], [2.686, 2.514, 18.245], [6.67, 0.488, 17.852], [8.393, 6.024, 23.654], [9.546, 0.769, 23.224], [5.553, 0.776, 21.642], [1.707, 2.516, 22.13], [10.369, 7.135, 14.331], [5.582, 9.516, 23.588], [1.591, 9.502, 19.934], [6.959, 6.018, 22.126], [3.148, 0.901, 14.866], [8.074, 4.269, 21.847], [4.249, 9.585, 19.812], [3.144, 6.018, 23.652], [0.374, 7.725, 19.481], [6.961, 9.52, 22.125], [4.142, 2.418, 19.754], [6.3, 4.225, 17.888], [8.23, 9.662, 18.236], [4.001, 7.779, 18.148], [4.291, 7.763, 23.216], [1.706, 6.013, 22.129], [8.395, 9.519, 23.653], [1.25, 3.387, 15.493], [0.333, 6.02, 23.6], [6.958, 2.519, 22.132], [1.397, 7.96, 17.689], [6.698, 2.484, 19.892], [6.811, 9.45, 19.921], [9.784, 3.249, 15.022], [1.495, 6.178, 20.027], [5.003, 6.849, 15.765], [9.297, 6.587, 19.11], [9.188, 1.034, 18.38], [8.395, 2.518, 23.66], [5.582, 6.017, 23.593], [0.334, 2.515, 23.603], [2.823, 4.264, 21.844], [2.626, 0.084, 11.705], [1.324, 2.46, 19.951], [8.225, 4.6, 14.527], [3.618, 9.999, 13.543], [9.788, 1.468, 13.545], [7.012, 2.947, 14.06], [9.447, 8.886, 16.908], [2.096, 7.444, 15.122], [7.578, 6.015, 16.164], [10.048, 9.854, 14.352], [7.008, 8.202, 14.832], [8.77, 8.434, 13.358], [3.606, 4.552, 18.375], [0.217, 4.447, 19.378], [4.889, 8.249, 13.65], [7.648, 2.461, 17.857], [1.499, 1.721, 14.145], [3.071, 6.301, 16.826]]}, "structure_after_r2SCAN": {"cell_angstrom": [10.5, 10.5, 29.0], "elements": "Si Si O O O O O Si O O Si O O O Si O O O Si O O Si Si O O O O Si O O O O Si O Si O Si O Si O O O O O Si O Si Si Si O O Si Si O O O O O O Si O O O O O Si O Si Si O Si O O O O Hf O Hf Hf Hf O O O O O O Hf Hf Hf O O O Hf Hf Hf O O O O O Hf O O O O Hf Hf O O Hf O Hf O O O Hf Hf O O O Hf Hf O O Hf O Hf Hf O Hf O Hf O O O O O O O O O O O O Ca O Dy O Ca O O O O O O Dy O Ca Ca Dy O Dy", "tags": "000111010100000011001001000110110001111011011111100000000101101100010110222122122112112112122112112122221111222212121212121111222122111111112222111111111111111111", "positions_angstrom": [[7.484, 8.54, 6.304], [7.099, 0.85, 6.292], [1.597, 6.34, 5.962], [6.462, 9.264, 11.973], [5.448, 4.037, 12.263], [8.504, 0.219, 11.564], [4.735, 9.194, 8.97], [2.789, 7.029, 11.074], [6.748, 2.186, 5.426], [0.404, 0.607, 11.028], [2.865, 2.581, 6.429], [6.34, 3.605, 7.537], [8.898, 7.745, 6.351], [1.711, 3.65, 5.992], [1.023, 4.974, 6.603], [5.766, 0.5, 7.192], [4.289, 6.309, 11.208], [8.425, 5.094, 12.37], [5.43, 6.338, 6.068], [4.28, 2.982, 5.789], [6.43, 1.532, 12.18], [6.027, 9.98, 8.443], [9.657, 0.68, 8.123], [9.932, 2.985, 11.507], [5.428, 6.012, 7.683], [2.886, 7.628, 7.918], [1.308, 4.886, 8.205], [5.018, 4.807, 10.896], [1.778, 6.234, 10.186], [9.919, 5.189, 6.411], [6.643, 0.265, 9.733], [0.548, 5.172, 12.574], [6.574, 5.019, 8.319], [10.076, 2.051, 8.917], [5.82, 3.424, 5.996], [1.765, 2.706, 10.333], [6.834, 0.194, 11.353], [2.047, 5.182, 14.441], [1.162, 6.402, 13.642], [6.456, 7.503, 5.638], [3.939, 1.312, 10.262], [9.934, 5.114, 10.134], [7.07, 8.876, 7.852], [2.216, 7.182, 12.553], [5.786, 2.673, 13.193], [6.33, 4.98, 9.923], [9.795, 4.665, 11.684], [6.131, 7.503, 15.628], [9.715, 9.937, 10.751], [3.097, 2.569, 8.028], [2.08, 8.963, 5.832], [1.762, 10.338, 6.663], [2.645, 7.499, 6.314], [8.332, 1.097, 7.312], [2.472, 10.2, 8.107], [7.482, 9.965, 5.492], [10.321, 6.966, 8.362], [2.811, 8.566, 10.416], [4.007, 6.961, 5.624], [0.568, 5.838, 9.262], [6.381, 7.96, 17.245], [2.395, 1.121, 5.908], [9.471, 9.97, 9.163], [3.937, 4.008, 10.034], [0.201, 0.15, 6.992], [9.241, 6.435, 7.241], [7.943, 5.784, 7.932], [0.276, 2.162, 10.379], [3.154, 8.936, 8.84], [9.89, 8.518, 11.386], [3.274, 2.587, 9.627], [5.884, 4.93, 5.34], [5.028, 4.414, 21.066], [5.03, 7.914, 21.06], [7.556, 0.92, 21.26], [5.025, 8.086, 18.966], [7.553, 7.918, 21.257], [3.772, 0.914, 22.644], [0.205, 8.65, 15.45], [9.021, 4.416, 22.656], [2.302, 7.911, 21.251], [8.493, 4.372, 17.009], [3.747, 0.539, 17.046], [-0.219, 0.927, 21.062], [1.231, 0.949, 17.643], [4.484, 2.078, 13.872], [3.773, 4.412, 22.649], [4.975, 0.839, 18.788], [2.37, 9.61, 17.736], [5.062, 2.666, 23.023], [1.736, 9.939, 15.709], [-0.223, 4.414, 21.072], [9.022, 7.917, 22.644], [4.842, 4.181, 18.997], [-0.202, 0.834, 18.986], [2.622, 2.66, 23.078], [9.029, 9.635, 19.287], [2.82, 2.674, 15.9], [-0.187, 9.669, 23.006], [0.904, 4.067, 16.812], [1.19, 9.665, 21.539], [-0.22, 7.913, 21.062], [2.306, 0.917, 21.253], [2.623, 9.662, 23.064], [5.894, 6.141, 19.285], [7.297, 5.841, 17.619], [2.19, 2.786, 17.792], [6.305, 0.628, 17.207], [7.872, 6.172, 23.077], [9.025, 0.918, 22.647], [5.032, 0.924, 21.064], [1.186, 2.664, 21.552], [10.022, 6.93, 14.092], [5.061, 9.665, 23.011], [1.043, 9.621, 19.377], [6.438, 6.166, 21.549], [3.177, 0.825, 14.987], [7.553, 4.417, 21.269], [3.798, 9.745, 19.28], [2.623, 6.167, 23.075], [-0.25, 7.856, 18.913], [6.44, 9.669, 21.548], [3.722, 2.429, 19.065], [5.918, 4.334, 17.332], [7.802, 9.831, 17.759], [3.612, 7.871, 17.655], [3.77, 7.911, 22.639], [1.185, 6.161, 21.551], [7.874, 9.668, 23.075], [1.256, 3.439, 14.88], [-0.188, 6.169, 23.023], [6.438, 2.668, 21.554], [1.056, 7.952, 17.309], [6.252, 2.573, 19.283], [6.342, 9.634, 19.336], [9.825, 3.162, 14.573], [0.917, 6.323, 19.461], [4.65, 6.992, 15.312], [8.757, 6.504, 18.752], [8.801, 1.181, 17.674], [7.874, 2.667, 23.083], [5.061, 6.166, 23.016], [-0.186, 2.664, 23.026], [2.302, 4.413, 21.266], [2.713, 0.593, 11.898], [0.756, 2.678, 19.389], [8.406, 4.739, 14.49], [3.596, 10.024, 13.575], [9.827, 1.304, 13.349], [6.895, 3.092, 14.355], [9.146, 8.687, 16.828], [1.708, 7.455, 14.853], [7.215, 6.262, 15.615], [9.575, 9.735, 14.164], [6.65, 8.502, 14.512], [8.418, 8.364, 13.048], [3.217, 4.719, 18.028], [-0.329, 4.611, 18.745], [4.697, 8.266, 13.228], [7.191, 2.582, 16.859], [1.609, 1.652, 13.824], [2.739, 6.296, 16.44]]}, "notes_on_the_results": {"known_limit": "Where our DFT code holds a lanthanide's 4f shell in the core, it uses pslibrary's PAW files with an added f projector. That projector was set by agreement with VASP, so a repeat in VASP isn't wholly independent. "}, "run_times": ["melt and quench of 2 cells with the learned potential PET-MAD, 64 runs (162 atoms): 2,986 to 5,353 s each on 4 vCPUs (AMD EPYC, Intel Xeon).", "r²SCAN relaxation in our DFT code, 128 runs (162 atoms): 137 to 1,012 s each on 16 vCPUs (AMD EPYC, Intel Xeon).", "HSE06 single point in our DFT code, 4 runs (162 atoms): 480 to 729 s each on 16 vCPUs (AMD EPYC)."]}